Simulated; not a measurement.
{"material": "amorphous Zn₀.₇Ti₀.₃O₁.₃ on GaN", "family": "amorphous insulators on GaN and silicon carbide", "design": {"channel": "GaN", "host": "Zn", "guest": "Ti", "share": 0.3, "nitrogen": 0}, "what": "one cell of amorphous Zn₀.₇Ti₀.₃O₁.₃", "formula": "Ti16Zn38O70", "method": "Quenched from the melt with the learned potential PET-MAD, which also gave the vibrations, and relaxed with its cell in r²SCAN (our DFT code). The gap with vibrations is from one snapshot, so its difference from the gap at rest is noisy. A gap is at Γ. It passes over one filled level for every 20 anions, and up to as many empty ones that are spread over fewer than ten atoms. The optical permittivity is from r²SCAN in VASP.", "check_against_measurements": {"summary": "Barriers for holes were compared with 18 photoemission values from three groups, mostly of simple oxides on GaN. A change of insulator within one group's values was 0.63 eV off, against 1.03 eV for predicting no change, but among the metal oxides alone it was hardly better than predicting no change. Barriers for electrons failed the same check (1.6 eV off, no better than no change), and oxynitrides, the interface's own dipole and the other properties are unchecked.", "properties": {"barrier for holes": {"bar": "missed, with an error in a change of 0.63 eV, where 0.5 was allowed and predicting no change gives 1.03", "least_change_taken_as_resolved": "0.65 eV"}}, "failed": {"barrier for electrons": "an error in a change of 1.63 eV, against a bar of 0.50 and 1.60 for predicting no change"}}, "known_limit": "Against 12 measured cases on GaN and SiC, ten of this method's conduction edges were within about 0.8 eV, as often high as low. MgO's was about 3 eV too low, and that of an oxide of Al and Ti 1.5 eV too high. So a change in the barrier for electrons between insulators was no better than predicting none.", "caveats": ["By our own rule, a cell is partly crystallised if its cations' strongest Bragg peak is over half a perfect crystal's. Glassy ones have 0.15 to 0.4 of it, and some lie between.", "The hybrid's gaps of these glasses can miss those of real films by about 2 eV either way. Silica's is 9.9 eV against a measured 8.9 (Afanas'ev and Stesmans, 2000), and MgO's barriers on GaN are 2.3 eV for holes and 0.1 for electrons, against a measured 1.2 and 2.8 (Supardan and colleagues, 2019)."], "quench_ps": 15.0, "partly_crystallised": false, "density_g_cm3": 4.605, "optical_permittivity_zz": 4.077, "gap_ev": {"r2scan": 2.801, "hse06": 4.054, "dielectric_dependent_pbe0": 4.746, "dielectric_dependent_pbe0_with_vibrations": 4.54}, "cations": {"Ti": {"anions_around": 5.062, "median_bond_angstrom": 1.899}, "Zn": {"anions_around": 4.053, "median_bond_angstrom": 1.976}}, "largest_force_left_ev_angstrom": 0.034, "structure_from_learned_potential": {"lattice_angstrom": [[11.652, 0.0, 0.0], [0.0, 11.652, 0.0], [0.0, 0.0, 11.652]], "sites_fractional": [["Zn", 0.7634, 0.2113, 0.9595], ["O", 0.2058, 0.9582, 0.4554], ["O", 0.2086, 0.6283, 0.902], ["O", 0.0885, 0.0708, 0.8039], ["Zn", 0.0306, 0.9091, 0.1168], ["Ti", 0.0298, 0.0658, 0.6611], ["O", 0.3949, 0.0919, 0.5036], ["Zn", 0.4119, 0.3708, 0.5032], ["Zn", 0.3152, 0.1228, 0.1153], ["Zn", 0.7723, 0.6541, 0.9996], ["Zn", 0.757, 0.4415, 0.1532], ["O", 0.7991, 0.9216, 0.8075], ["O", 0.5299, 0.3486, 0.8515], ["O", 0.2351, 0.4855, 0.3468], ["Zn", 0.8882, 0.2888, 0.7482], ["Zn", 0.8219, 0.4194, 0.5349], ["Zn", 0.6274, 0.3262, 0.6882], ["O", 0.1259, 0.1795, 0.3551], ["Ti", 0.212, 0.9319, 0.2891], ["Zn", 0.469, 0.0382, 0.3589], ["O", 0.9004, 0.1507, 0.6612], ["Zn", 0.4833, 0.1302, 0.6406], ["O", 0.2238, 0.8945, 0.1248], ["O", 0.4294, 0.9952, 0.0721], ["O", 0.7022, 0.0009, 0.1693], ["Zn", 0.4341, 0.337, 0.1756], ["O", 0.0553, 0.7611, 0.7914], ["Zn", 0.6756, 0.0244, 0.7758], ["O", 0.0651, 0.6391, 0.2798], ["O", 0.973, 0.3424, 0.5364], ["Zn", 0.8199, 0.5568, 0.7729], ["O", 0.7652, 0.56, 0.4599], ["O", 0.4533, 0.5968, 0.9607], ["Zn", 0.0303, 0.1223, 0.9549], ["O", 0.2315, 0.3178, 0.725], ["O", 0.2651, 0.6999, 0.6673], ["O", 0.3486, 0.8501, 0.8988], ["O", 0.3116, 0.0596, 0.2826], ["O", 0.8857, 0.5446, 0.1778], ["Ti", 0.3701, 0.8551, 0.0519], ["Zn", 0.4257, 0.7855, 0.3455], ["O", 0.1405, 0.1486, 0.5837], ["O", 0.7743, 0.4078, 0.7053], ["Zn", 0.6389, 0.6573, 0.3806], ["Zn", 0.02, 0.8703, 0.4469], ["Zn", 0.9767, 0.2322, 0.4084], ["Zn", 0.3893, 0.9663, 0.7853], ["Ti", 0.1941, 0.33, 0.3217], ["Ti", 0.1735, 0.7064, 0.1715], ["Zn", 0.2277, 0.1638, 0.8195], ["O", 0.7555, 0.8074, 0.0526], ["O", 0.0108, 0.4094, 0.7623], ["Zn", 0.9187, 0.8398, 0.735], ["O", 0.1223, 0.5222, 0.5821], ["O", 0.1957, 0.1616, 0.9929], ["Ti", 0.8056, 0.6965, 0.5257], ["O", 0.6832, 0.5949, 0.8651], ["O", 0.9042, 0.5742, 0.923], ["Zn", 0.1448, 0.6009, 0.4272], ["Ti", 0.2415, 0.1279, 0.4646], ["O", 0.6466, 0.1038, 0.9358], ["O", 0.4632, 0.3099, 0.6446], ["O", 0.3918, 0.136, 0.8042], ["O", 0.3039, 0.4021, 0.9371], ["Ti", 0.398, 0.6302, 0.6238], ["Ti", 0.6523, 0.846, 0.1797], ["O", 0.9151, 0.2366, 0.9063], ["Ti", 0.504, 0.6195, 0.1189], ["Zn", 0.0422, 0.6619, 0.9293], ["O", 0.0553, 0.9191, 0.284], ["O", 0.942, 0.0129, 0.0378], ["O", 0.9841, 0.9282, 0.6022], ["O", 0.0551, 0.7501, 0.0752], ["Zn", 0.536, 0.6566, 0.8381], ["O", 0.0381, 0.3803, 0.3], ["Zn", 0.4997, 0.1967, 0.9177], ["O", 0.5251, 0.7849, 0.093], ["Zn", 0.1879, 0.3222, 0.0322], ["Ti", 0.627, 0.2931, 0.3631], ["O", 0.9019, 0.7568, 0.4226], ["Zn", 0.5745, 0.0776, 0.0972], ["Zn", 0.078, 0.6634, 0.6574], ["O", 0.8771, 0.6764, 0.6657], ["O", 0.5994, 0.1404, 0.3459], ["Zn", 0.2227, 0.7803, 0.8144], ["O", 0.8504, 0.1273, 0.4136], ["Ti", 0.0949, 0.3815, 0.6412], ["Ti", 0.2981, 0.5516, 0.9979], ["O", 0.4069, 0.4953, 0.1471], ["Ti", 0.2548, 0.8387, 0.5606], ["O", 0.4882, 0.3688, 0.3404], ["Ti", 0.3748, 0.3719, 0.7779], ["O", 0.5359, 0.897, 0.2993], ["O", 0.5205, 0.7013, 0.689], ["O", 0.6921, 0.3156, 0.5047], ["O", 0.6691, 0.7708, 0.5104], ["Zn", 0.7542, 0.0802, 0.2983], ["O", 0.729, 0.7425, 0.2651], ["O", 0.4736, 0.2112, 0.0847], ["Zn", 0.6282, 0.452, 0.9331], ["O", 0.2602, 0.7805, 0.3097], ["O", 0.7568, 0.3714, 0.0003], ["O", 0.5325, 0.9641, 0.7014], ["O", 0.6454, 0.5604, 0.0988], ["Zn", 0.8898, 0.6831, 0.2735], ["O", 0.5022, 0.6446, 0.2915], ["O", 0.4194, 0.5393, 0.4999], ["O", 0.3257, 0.6987, 0.1051], ["Ti", 0.0331, 0.4878, 0.1869], ["O", 0.1253, 0.7483, 0.5115], ["O", 0.2572, 0.9214, 0.688], ["Zn", 0.5527, 0.8412, 0.5998], ["O", 0.0397, 0.3888, 0.064], ["Zn", 0.7682, 0.1576, 0.5534], ["O", 0.3881, 0.515, 0.7359], ["O", 0.2655, 0.2946, 0.1874], ["Zn", 0.9235, 0.4061, 0.9479], ["O", 0.7288, 0.3242, 0.2571], ["Zn", 0.8218, 0.9297, 0.9678], ["Zn", 0.393, 0.5231, 0.328], ["O", 0.2791, 0.2888, 0.4536], ["O", 0.6539, 0.1565, 0.673], ["O", 0.1736, 0.5525, 0.1156], ["O", 0.4018, 0.7904, 0.5145]]}, "structure_after_r2scan": {"lattice_angstrom": [[11.358, 0.214, 0.036], [0.214, 11.791, -0.132], [0.036, -0.132, 11.771]], "sites_fractional": [["Zn", 0.7609, 0.2197, 0.9581], ["O", 0.2076, 0.9569, 0.4544], ["O", 0.2125, 0.6277, 0.9013], ["O", 0.0884, 0.074, 0.8045], ["Zn", 0.0313, 0.9134, 0.1158], ["Ti", 0.0336, 0.064, 0.6621], ["O", 0.3997, 0.0908, 0.5008], ["Zn", 0.41, 0.3695, 0.5016], ["Zn", 0.3144, 0.1204, 0.1184], ["Zn", 0.7697, 0.6543, 0.0006], ["Zn", 0.7563, 0.4423, 0.1534], ["O", 0.7993, 0.9248, 0.8127], ["O", 0.53, 0.344, 0.8478], ["O", 0.233, 0.4814, 0.3438], ["Zn", 0.8879, 0.2908, 0.7472], ["Zn", 0.8162, 0.4197, 0.5366], ["Zn", 0.6253, 0.323, 0.6881], ["O", 0.127, 0.1778, 0.3541], ["Ti", 0.2088, 0.9335, 0.2893], ["Zn", 0.4742, 0.0389, 0.3556], ["O", 0.9014, 0.1533, 0.6589], ["Zn", 0.4805, 0.1268, 0.6412], ["O", 0.2218, 0.903, 0.1232], ["O", 0.4335, 0.9921, 0.0705], ["O", 0.7055, 0.9964, 0.1671], ["Zn", 0.4351, 0.3366, 0.1746], ["O", 0.0557, 0.7623, 0.7957], ["Zn", 0.6769, 0.028, 0.7727], ["O", 0.0664, 0.6396, 0.2812], ["O", 0.9741, 0.3428, 0.5352], ["Zn", 0.8232, 0.5559, 0.7734], ["O", 0.7687, 0.5589, 0.4588], ["O", 0.4623, 0.5841, 0.9612], ["Zn", 0.0286, 0.1228, 0.9566], ["O", 0.2259, 0.3179, 0.7281], ["O", 0.264, 0.7019, 0.6688], ["O", 0.3559, 0.8456, 0.8976], ["O", 0.3124, 0.056, 0.2824], ["O", 0.8867, 0.5436, 0.1808], ["Ti", 0.3698, 0.8564, 0.0519], ["Zn", 0.427, 0.7877, 0.3483], ["O", 0.1439, 0.144, 0.5852], ["O", 0.7681, 0.4089, 0.7033], ["Zn", 0.6431, 0.659, 0.3783], ["Zn", 0.0169, 0.8704, 0.4471], ["Zn", 0.9733, 0.2357, 0.4047], ["Zn", 0.3871, 0.9664, 0.7888], ["Ti", 0.1929, 0.3272, 0.3246], ["Ti", 0.1719, 0.7041, 0.1719], ["Zn", 0.2239, 0.1702, 0.8201], ["O", 0.7563, 0.8087, 0.0506], ["O", 0.0016, 0.4171, 0.7572], ["Zn", 0.9191, 0.8426, 0.7355], ["O", 0.1208, 0.5234, 0.5814], ["O", 0.1965, 0.1614, 0.9933], ["Ti", 0.8074, 0.6927, 0.5287], ["O", 0.6819, 0.5981, 0.8654], ["O", 0.9068, 0.574, 0.9249], ["Zn", 0.1441, 0.5993, 0.4291], ["Ti", 0.2423, 0.1267, 0.4635], ["O", 0.6527, 0.1056, 0.9357], ["O", 0.4582, 0.3077, 0.6424], ["O", 0.3917, 0.1351, 0.8039], ["O", 0.3043, 0.3992, 0.9375], ["Ti", 0.3986, 0.6239, 0.6283], ["Ti", 0.6538, 0.8448, 0.179], ["O", 0.9164, 0.2431, 0.9036], ["Ti", 0.5027, 0.62, 0.1238], ["Zn", 0.0424, 0.6636, 0.93], ["O", 0.0484, 0.9194, 0.2862], ["O", 0.9397, 0.0188, 0.0395], ["O", 0.9856, 0.9275, 0.6047], ["O", 0.0538, 0.7526, 0.0777], ["Zn", 0.5303, 0.6678, 0.8439], ["O", 0.0343, 0.378, 0.3008], ["Zn", 0.4981, 0.1986, 0.9175], ["O", 0.5237, 0.7812, 0.095], ["Zn", 0.1923, 0.3203, 0.0339], ["Ti", 0.6313, 0.2904, 0.3581], ["O", 0.9024, 0.7543, 0.4283], ["Zn", 0.5789, 0.0763, 0.0925], ["Zn", 0.0779, 0.6661, 0.6579], ["O", 0.8794, 0.675, 0.668], ["O", 0.6028, 0.1405, 0.3386], ["Zn", 0.225, 0.7801, 0.8174], ["O", 0.8539, 0.1255, 0.4093], ["Ti", 0.0925, 0.3858, 0.6389], ["Ti", 0.3007, 0.5485, 0.9965], ["O", 0.4107, 0.4942, 0.1478], ["Ti", 0.2528, 0.8393, 0.5621], ["O", 0.4871, 0.3661, 0.3393], ["Ti", 0.3732, 0.3707, 0.7756], ["O", 0.537, 0.8946, 0.2977], ["O", 0.5194, 0.6989, 0.692], ["O", 0.6916, 0.3135, 0.5008], ["O", 0.6675, 0.7688, 0.511], ["Zn", 0.7627, 0.0754, 0.2919], ["O", 0.7324, 0.7436, 0.2651], ["O", 0.4734, 0.2089, 0.0829], ["Zn", 0.6168, 0.4603, 0.9282], ["O", 0.2605, 0.7825, 0.3019], ["O", 0.7484, 0.3779, 0.9986], ["O", 0.5329, 0.9635, 0.7027], ["O", 0.6516, 0.5701, 0.1043], ["Zn", 0.8937, 0.6847, 0.2757], ["O", 0.5019, 0.6429, 0.2943], ["O", 0.4181, 0.5358, 0.5008], ["O", 0.3252, 0.6986, 0.0994], ["Ti", 0.0363, 0.4854, 0.1895], ["O", 0.1276, 0.7474, 0.5103], ["O", 0.2544, 0.9216, 0.6905], ["Zn", 0.5477, 0.8373, 0.6046], ["O", 0.0394, 0.3884, 0.066], ["Zn", 0.7692, 0.1561, 0.5492], ["O", 0.3853, 0.5126, 0.7363], ["O", 0.2662, 0.2907, 0.1898], ["Zn", 0.9225, 0.409, 0.9493], ["O", 0.7337, 0.3235, 0.2524], ["Zn", 0.8146, 0.937, 0.9732], ["Zn", 0.3952, 0.5218, 0.33], ["O", 0.2733, 0.2885, 0.4592], ["O", 0.6529, 0.1544, 0.6689], ["O", 0.1746, 0.5522, 0.1137], ["O", 0.402, 0.7896, 0.514]]}, "run_times": ["r²SCAN and HSE06 on the channel's crystal in our DFT code (4 atoms): 11 s on 16 vCPUs (Intel Xeon).", "melt, quench and vibrations of the glass with PET-MAD, 6 runs (124 atoms): 2,600 to 3,142 s each on 4 vCPUs (AMD EPYC).", "r²SCAN relaxation of the glass in our DFT code, 6 runs (124 atoms): 195 to 1,601 s each on 16 vCPUs (AMD EPYC, Intel Xeon).", "levels of the glass in our DFT code, once with HSE06 and twice with dielectric-dependent PBE0, 6 runs (124 atoms): 443 to 730 s each on 16 vCPUs (AMD EPYC, Intel Xeon).", "melt and quench of the insulator on the channel with PET-MAD, 10 runs (308 atoms): 1,702 to 4,162 s each on 16 vCPUs (AMD EPYC).", "r²SCAN relaxation of the stack in our DFT code, 10 runs (398 atoms): 483 to 1,217 s each on 16 vCPUs (AMD EPYC, Intel Xeon)."]}